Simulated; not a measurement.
{"formula": "ZrTiCo2", "space_group": "Fm-3m", "property": "relaxed structure and formation energy", "method": {"name": "r²SCAN", "program": "dft", "known_error": "On magnetic metals in our tests, it missed measured formation enthalpies by 0.08 eV per atom and volumes by 2% on average. Its competing phases and elements may have used any of our builds. Put on one zero, their energies agreed within 0.13 meV per atom in nine of ten, but about one magnetic run in fifty ended in another state."}, "notes": ["A learned potential took the relaxation's first steps, and DFT finished it. No distortion of lower symmetry was looked for, except any that an order of spins or orbitals brings, so the crystal may be unstable against one.", "The hull is built from a list of measured and predicted phases of these elements, in the same method. Most of those were relaxed by a learned potential and then loosely by DFT, which in a few left the potential's cell as it was.", "In our tests the cohesive energies of 22 transition metals missed by 0.4 eV per atom on average, and a compound carries its elements' errors in proportion.", "The states at the Fermi level are averaged over about 0.1 eV.", "The formation energy is relative to ω-Zr (lower in r²SCAN than its usual form), ω-Ti (lower in r²SCAN than its usual form) and ferromagnetic fcc Co (lower in r²SCAN than its usual form).", "Our list of phases has no other structure of this formula, so none was compared.", "r²SCAN puts the magnetic metals Cr, Fe and Co too low in energy beside many of their compounds, so one that has been made can seem unstable, most of all where that element is among its competing phases. In our tests, the formation energies of CoSb, Co₂P, Zr₂Co, HfCo₂, FeGe, FeSi and Cr₃Si lay about 0.1 to 0.2 eV per atom above measured ones, but those of Pt's alloys with Cr or Fe (CrPt₃, FePt, FePt₃ and Fe₃Pt) lay about as far below.", "r²SCAN can give a metal moments that are too large, or that the real one lacks, and can choose the wrong order."], "structure": {"cell": {"a": 6.214}, "sites": [["Zr", "4a", 0, 0, 0], ["Ti", "4b", 0.5, 0.5, 0.5], ["Co", "8c", 0.25, 0.25, 0.25]], "relaxed_in": "r²SCAN", "before_relaxation": {"source": "a calculated one from the Alexandria database", "space_group": "Pmmn", "origin_choice": 2, "cell": {"a": 4.237, "b": 5.797, "c": 4.823}, "sites": [["Zr", "2a", 0.25, 0.25, 0.1886], ["Ti", "2b", 0.25, 0.75, 0.2871], ["Co", "4e", 0.25, 0.0092, 0.6857]]}}, "values": {"formation_energy_eV_per_atom": -0.323, "energy_above_hull_meV_per_atom": 40, "cohesive_energy_eV_per_atom": 5.28, "band_gap_eV": 0.0, "states_at_fermi_level_per_eV_per_atom": 0.54, "unenhanced_sommerfeld_coefficient_mJ_per_K2_per_mol_of_atoms": 1.27, "density_g_per_cm3": 7.11, "volume_Å3_per_atom": 14.99, "magnetic_order": "ferromagnetic", "kind_of_order_is_decided_in_this_method": true, "net_moment_μB_per_formula_unit": 1.86, "dimensions_of_bonding": 3, "is_polar": false, "nearest_neighbours_Å": {"Ti–Co": 2.69, "Zr–Co": 2.69}, "neighbours": {"Zr": "8 Co at 2.69 Å and 6 Ti at 3.11 Å", "Ti": "8 Co at 2.69 Å and 6 Zr at 3.11 Å", "Co": "4 Zr at 2.69 Å, 4 Ti at 2.69 Å and 6 Co at 3.11 Å"}, "lowest_mixture_of_other_formulas": [{"formula": "TiCo", "space_group": "Pm-3m", "share_of_atoms": 0.5, "formation_energy_eV_per_atom": -0.408, "structure_is_from": "the Materials Project"}, {"formula": "ZrCo", "space_group": "Pm-3m", "share_of_atoms": 0.5, "formation_energy_eV_per_atom": -0.318, "structure_is_from": "the Materials Project"}], "energy_above_that_mixture_meV_per_atom": 40}, "notes_on_the_results": {"notes": ["The crystal's relaxation began in space group Pmmn with 8 atoms in the primitive cell, and ended within 0.03 Å of the higher symmetry of space group Fm-3m.", "The relaxed crystal is itself among the listed phases, one built by analogy with a form of HfZrCo₂."]}, "run_times": {"relaxation_and_ground_state": ["The learned potential PET-OMat, first guess at the structure, which DFT may not use (8 atoms): 12 s on 4 vCPUs (AMD EPYC).", "r²SCAN single point, 11 runs (8 atoms): from 11 s (72 k-points, spin-polarised) to 1.8 min (392 k-points, spin-polarised, light settings) on 4 vCPUs (Intel Xeon), summing to 8.2 min.", "r²SCAN single point, 13 runs (spin-polarised): from 9 s (8 atoms, 392 k-points, light settings) to 74 s (16 atoms, 225 k-points, light settings) on 16 vCPUs, summing to 6.4 min.", "r²SCAN relaxation, 10 runs (spin-polarised): from 17 s (8 atoms, 336 k-points, 7 steps) to 2.7 min (16 atoms, 168 k-points, 8 steps) on 16 vCPUs (Intel Xeon), summing to 11 min.", "r²SCAN single point (8 atoms, 392 k-points, spin-polarised, light settings): 64 s on 4 vCPUs (Intel Xeon).", "r²SCAN single point with band energies (4 atoms, 15×15×15 k-mesh, bands at 540 k-points, spin-polarised): 17 s on 16 vCPUs (Intel Xeon).", "Together these used 5.3 vCPU-hours."]}}